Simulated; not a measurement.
{"formula": "Na2ZrGe2O7", "space_group": "P-1", "property": "refractive index and optical absorption", "method": {"name": "r²SCAN by independent particles, moved to HSE06's gap, without excitons, local fields, phonons or spin–orbit coupling", "program": "dft", "known_error": "In our tests on 54 crystals with direct gaps over 1.2 eV, it missed the refractive index measured below the gap by 3% on average, while Abbe numbers were about a quarter too high, and absorption near the edge was often only half the measured."}, "notes": ["The remaining notes are on the crystal's structure and ground state.", "The gap in r²SCAN is typically 20 to 30% too narrow, by our tests."], "structure": {"cell": {"a": 5.641, "b": 6.65, "c": 9.157, "alpha": 70.23, "beta": 89.02, "gamma": 87.21}, "sites": [["Na", "2i", 0.2255, 0.4085, 0.1192], ["Na", "2i", 0.2699, 0.1571, 0.5055], ["Zr", "2i", 0.2678, 0.8014, 0.2771], ["Ge", "2i", 0.1977, 0.5529, 0.6644], ["Ge", "2i", 0.2755, 0.8536, 0.8561], ["O", "2i", 0.0471, 0.0202, 0.7532], ["O", "2i", 0.1021, 0.504, 0.3409], ["O", "2i", 0.2149, 0.5928, 0.8493], ["O", "2i", 0.2517, 0.7906, 0.5142], ["O", "2i", 0.2793, 0.7969, 0.0545], ["O", "2i", 0.4026, 0.3504, 0.6693], ["O", "2i", 0.4461, 0.0905, 0.2301]], "relaxed_in": "r²SCAN", "starting_structure": "a calculated one from the Materials Project"}, "values": {"refractive_index_at_long_wavelengths": 1.73, "electronic_permittivity": 3.0, "refractive_index_at_589_nm": 1.76, "refractive_index_at_589_nm_by_polarisation": {"at 16° from b": 1.73, "at 26° from c": 1.76, "at 27° from a": 1.78}, "birefringence_at_long_wavelengths": 0.049, "birefringence_at_589_nm": 0.053, "abbe_number": 44, "onset_of_direct_absorption_at_1_per_μm_eV": 6.1, "onset_above_band_gap_eV": 0.42, "onset_of_direct_absorption_at_10_per_μm_eV": 6.62, "direct_absorption_at_589_nm_per_μm": 0, "efficiency_of_an_ideal_solar_cell_0.5_μm_thick_by_direct_absorption_percent": 0.0}, "ground_state": {"method": "r²SCAN", "program": "dft", "energy_above_hull_meV_per_atom": 0, "magnetic_order": "none"}, "notes_on_the_results": {"notes": ["Every transition is moved up by 1.13 eV, which makes the least direct gap 5.68 eV, as in HSE06. That is also its band gap.", "The transition across r²SCAN's least direct gap, at Γ, is forbidden or nearly so: its Kane energy 2|p|²/m is under 0.01 eV. The first transition at that point whose mean Kane energy is 1 eV or more lies 0.44 eV higher.", "Direct absorption that is under 1 per μm, but can still matter in a thick piece, begins at the least direct gap of 5.68 eV.", "Some polarisation reaches 1 per μm at 5.94 eV, and at 6.31 eV all of them do, a spread of 0.36 eV. The first polarisation lies at 39° from b and the last at 46° from a, 78° apart.", "Up to 13 eV, the mean ε₂, smoothed, has peaks of 4.8 at 7.8 eV and 2.9 at 11.2 eV.", "The onsets share the error of HSE06's gap. In our tests on crystals other than halides to which it gave 4 to 6 eV, HSE06 missed 14 measured band gaps by 0.4 eV on average, nearly always too narrow, and 28 edges of absorption by as much, either way."]}, "run_times": {"this_property": ["HSE06 single point with band energies (24 atoms, 18 k-points, bands at 6 k-points): 20 s on 16 vCPUs (AMD EPYC).", "r²SCAN single point with independent-particle optics, 2 runs (24 atoms, 60 k-points): 17 s (1 k-point for the optics, 55 empty bands) and 4.4 min (81 empty bands) on 16 vCPUs (AMD EPYC).", "Together these used 81 vCPU-minutes."]}}